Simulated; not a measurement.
{"material": "amorphous SiO₂/largely crystalline HfO₂ with an oxide layer of 50% Sc and 50% V", "family": "dipole layers between amorphous silica and largely crystalline hafnia", "design": {"dopant": "Sc", "codopant": "V", "share": 50}, "added_cations_1e14_per_cm2": {"Sc": 3.63, "V": 3.63}, "method": "Learned potentials made this structure. NEP89 quenched the two films, and PET-MAD relaxed them, and then, with every mass set to 25 u, melted the middle of the stack at 5000 K, held it at 3200 K for 4.5 ps, cooled it to 1400 K in 9 ps and then to 100 K, and relaxed it. r²SCAN in our DFT code at 500 eV (PAW, Γ point, dipole correction) then relaxed it for up to 12 steps, towards 0.12 eV/Å. Atoms tagged 0 stayed where the potentials put them, and those tagged 2 moved as one body. The undoped stacks' and crystalline oxides' values were calculated beforehand in our DFT code, with the same PAW files. A threshold shift is the vacuum step of a blank, which is the same stack with a layer of HfO₂, less this stack's.", "check_against_measurements": {"summary": "This method missed its check against measured shifts twice. At first, against the stack with no layer, only three of La, Al, Y, Mg and Sc had the right sign, where four were asked. The blank was brought in after that, and Ti, Ta, Sr and three lanthanides were tried, the last with Y standing in for them in the melt. Differences between layers were then 0.32 V off (root mean square), where 0.25 was allowed and predicting no change gives 0.44. Against the blank, ten of the 11 shifts were too negative, and two of the three measured as positive weren't reproduced. The most negative shift was about twice the largest reported for it, and for the four new elements with negative measured shifts, differences were no better than predicting none. So the check supports a large change's direction, and not its size. Most measured doses are unknown, and two values are inferred from abstracts. The other elements, and the gap, thickness and energy, are unchecked.", "properties": {"threshold shift": {"bar": "missed, with differences between layers 0.32 V off, where 0.25 was allowed and predicting no change gives 0.44, and two of three measured positive shifts not reproduced", "least_change_taken_as_resolved": "0.75 V"}}}, "limits": "There is no silicon channel, gate metal or fixed charge, and the layer was put at the interface by hand. The potentials have no explicit long-range electrostatics. PET-MAD's energies favour large dipoles more than r²SCAN's do, so it probably exaggerates differences between layers. The slab's free faces can set its gap. The melt's height is fixed by an assumed volume for each oxide, which the added thickness mostly repeats.", "zero_of_the_shifts": "The blank only adds HfO₂ to HfO₂, which should shift nothing, yet its vacuum step lies 0.26 ± 0.05 V from that of the stack with no layer, for an unknown cause. So the zero of these shifts is unsure by about that much, and those from the blank were mostly more negative than the measured ones. This layer's mean shift is negative from the blank and positive from the stack with no layer, so the calculation doesn't show which way it moves a threshold.", "cells": 126, "threshold_shift_V": {"mean": -0.174, "standard_error": 0.071}, "added_thickness_angstrom": {"mean": 2.91, "standard_error": 0.025}, "slab_gap_r2SCAN_plus_HSE06_opening_eV": {"mean": 3.226, "standard_error": 0.051}, "energy_per_cation_from_crystalline_oxide_eV": {"mean": -0.008, "standard_error": 0.033}, "single_cells_shifts_V": [-0.06, 0.81, -0.43, -0.42, 0.54, -0.26, 0.12, -0.68, -0.24, -0.54, -0.28, -0.22, -1.5, 0.69, 0.33, 0.58, -0.49, -0.05, 1.06, 1.34, -0.03, -0.26, -0.26, -0.38, 0.57, 0.06, -0.78, 2.05, 0.31, -0.94, -0.34, -0.97, -1.66, -0.8, 0.85, -0.78, -0.66, -0.3, -0.44, -0.03, 0.29, 1.31, -0.79, -0.87, -0.68, 0.16, -0.02, 1.19, -0.26, 0.56, -0.88, -1.34, -2.24, -0.03, 0.02, 0.23, 0.02, 0.04, -1.35, -0.51, -0.71, -0.96, 1.35, 0.86, -0.59, 0.33, -0.29, -1.15, -0.12, -0.29, 0.23, 1.11, -0.1, -0.59, -0.56, -0.42, -1.0, -0.46, 0.4, -1.27, 1.27, -1.13, -1.16, -0.47, 0.01, -0.66, 0.56, 0.06, -1.25, -0.55, 0.5, -1.43, -0.8, 0.36, -1.25, 0.81, -0.91, -1.41, 0.16, 0.03, 1.03, -0.05, 0.3, -0.45, -0.94, -1.01, -0.44, -1.26, 1.38, -0.46, -0.38, -0.3, 1.29, 0.25, -0.44, -1.61, 1.33, 0.58, 1.48, -0.6, 1.03, 0.37, -0.42, -0.53, 0.18, -1.13], "report": "Means over 126 cells, each ± its standard error. Learned potentials melted, quenched and relaxed them, and r²SCAN relaxed their middles further.\nLeft out: 2 because the gap was under 0.2 eV.\nThreshold shift from the blank: −0.17 ± 0.07 V. Single cells scatter by 0.79 V, with quartiles of −0.68, −0.27 and +0.31 V.\nThat is a dipole of −0.06 ± 0.03 D for each added cation, counted positive where the hafnia's side is positive.\nFrom the stack with no layer, the shift would be +0.09 ± 0.07 V. The check against measurements didn't settle which zero is better. The two zeros give opposite signs here.\nFormal ionic charges on the same atoms, with no electronic screening, would give −0.55 ± 0.37 V from the blank.\nIn 4 of the cells, HSE06 at fixed atoms moves the shift by +0.00 ± 0.02 V. That isn't included.\nMeasured with Sc alone, in other stacks: −0.05 V for a whole film of its oxide, with fixed charge taken out (Adachi et al., ECS Transactions 11(4), 157, 2007).\nNo measured shift was compared for V.\nSc: effective coordination number 4.8, with Sc–O bonds of 2.07 Å. Of its oxygens, 28% also bind Si and 56% Hf. Its depths have a standard deviation of 2.1 Å.\nV: effective coordination number 3.9, with V–O bonds of 1.72 Å. Of its oxygens, 19% also bind Si and 51% Hf. Its depths have a standard deviation of 1.6 Å.\nAgainst the stack with no layer, Si–O–Si bridges change by −0.5 ± 0.2 a cell, and oxygens on just one Si by +1.0 ± 0.4. Against the blank, whose HfO₂ itself opens about two bridges, they change by +1.6 ± 0.2 and −3.1 ± 0.4.\nThickness added to the stack with no layer: +2.91 ± 0.03 Å. The melt was held 2.78 Å taller, by an assumed 38.4 Å³ for each added cation with its oxygen, so this thickness mostly repeats an input.\nGap of the whole slab: 3.23 ± 0.05 eV, against 5.09 in the blank. It is r²SCAN's mean of 2.08 eV, plus the 1.14 eV that HSE06 adds in 4 of the cells.\nIn r²SCAN the highest filled state lies 95% on O, with 38% in the two unmelted outer layers. In r²SCAN the lowest empty state lies 71% on V, 26% on O, with 0% in the two unmelted outer layers. A state's shares are as our DFT code divides it among the atoms, and another division would give other shares.\nEnergy to take in a cation from Sc₂O₃ (space group 206, relaxed in r²SCAN in VASP) and V₂O₅ (space group 59, relaxed in r²SCAN in VASP): −0.01 ± 0.03 eV. It includes what the fast quench leaves in the glass.\nr²SCAN's root mean square force on the melted atoms was 0.18 eV/Å before it relaxed them. The largest force left in a cell has a median of 0.10 eV/Å, and is at most 1.31.", "run_times": ["melt and quench of 2 cells with the learned potential PET-MAD, 64 runs (168 atoms): 1,994 to 5,073 s each on 4 vCPUs (AMD EPYC, Intel Xeon).", "r²SCAN relaxation in our DFT code, 128 runs (168 atoms): 128 to 999 s each on 16 vCPUs (AMD EPYC, Intel Xeon).", "HSE06 single point in our DFT code, 4 runs (168 atoms): 721 to 1,553 s each on 16 vCPUs (AMD EPYC, Intel Xeon)."]}